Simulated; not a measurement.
{"case": "Mn in place of Ga or In at the interface of In₀.₅Ga₀.₅P on GaAs(001)", "method": "The results below are calculated by density functional theory, and not measured. Each follows the name of its functional. The learned potential PET-MAD relaxed 101 starting structures. From its lowest and displacements of the best, r²SCAN in our DFT code (PAW, 500 eV, Gaussian smearing of 0.1 eV) relaxed 22 to 0.02 eV/Å on a shifted 3×3 k-mesh, and gave the listed sites' values on 7×7. The cell keeps the clean superlattice's size. HSE06, also in our DFT code, ran on the whole cell at r²SCAN's structures. Its value is its difference from r²SCAN on 2×2, added to r²SCAN's. Taking that on 2×2 with another shift instead moves the energies and shifts that are given by up to 0.02 eV. Band edges are the bulk crystal's in the same functional, placed in the cell by the potential at its atoms. A site has spin only where a moment is given, but HSE06 also allows it on the others that have no wide gap. Nothing has spin–orbit coupling.", "check_against_measurements": "Eight partition energies, of B, P and As between Si or Ge and SiGe and of Be and Zn at junctions on GaAs and InP, were compared with values worked out from measured concentrations, after scaling to the measured alloy where that differed. r²SCAN had the preferred side right in all eight and missed them by 0.05 eV (root mean square), and HSE06 by 0.07 eV, against 0.12 eV for guessing no preference. Arsenic was tested only against Ge, and the values on Si are means over two ordered alloys, of which that with 25% Ge gave P no preference. No measurement tested the segregation energies to the interface itself, the shifts, the offsets, any interstitial, any other dopant or host, or any other sort of junction.", "numerical_checks": "In 13 cases at such junctions, r²SCAN single points in VASP came within 0.02 eV of our DFT code's for one segregation energy each and any shift, and a finer k-mesh moved those by up to 0.02 eV. A longer search found no lower site for that energy. In eight more, with Li, Na, Cu, Br, Tl, Pb, Sc and Cd, r²SCAN in VASP came within 0.03 eV.", "limits": "This is one ordered interface at 0 K, with one dopant atom in each cell. It has no steps, dislocations, vacancies, clusters or second phases, which can dominate a real sample, and nothing tests whether so much of the dopant would dissolve.", "interface": "Calculated figures here are r²SCAN's, unless another method is named. The cell is a coherent (001) superlattice of 30 Å of GaAs and 27 Å of In₀.₅Ga₀.₅P, in the zinc-blende structure, at r²SCAN's lattice constant of GaAs (a = 5.667 Å). The In₀.₅Ga₀.₅P is compressed by 0.2% in the plane. The In₀.₅Ga₀.₅P is an ordered stand-in for the random alloy, in which every P has two In and two Ga neighbours. Its cations have the CuAu order, along an axis in the interface's plane. At both interfaces the GaAs ends in As, which bonds to In and Ga. The atoms and the period were relaxed in r²SCAN from the ideal lattice's sites. No intermixed or stepped interface was tried, and there are no dislocations.", "definitions": "The segregation energy is that of the cell with Mn on the lowest site found at the interface, less that with it on the lowest found in one side's interior, both in place of Ga or In. It is negative where the dopant prefers the interface, which reaches from about 5.2 Å under the boundary to 2.9 Å over it. The boundary is the height at which GaAs, below, meets In₀.₅Ga₀.₅P. The energies in sites count from that lowest site at the interface. Every cell is neutral and has one dopant, so in an interior too the dopants form a sheet. Its carriers can pass to the other side, 1 to 2 nm away, so that reference isn't a bulk crystal's at a set Fermi level. The shift is the rise that the dopant gives to the bands of In₀.₅Ga₀.₅P against those of GaAs, from the electrostatic potential at each side's deep atoms, followed along its slope to the boundary. Only one of the cell's two interfaces is doped. An offset is the edge of In₀.₅Ga₀.₅P less that of GaAs. Sites that replace different atoms are compared at the chemical potentials that the crystals GaAs, GaP and InP set. It wasn't tried in place of As or P or as an interstitial, where it may lie lower.", "warnings": ["There is no value at a lower density, so how far the results are from a lone dopant's is untested."], "dopant_density_in_1e14_per_cm2": 1.56, "segregation_energy_eV": {"from the interior of GaAs": {"r2SCAN": -0.2, "HSE06": -0.2}, "from the interior of In₀.₅Ga₀.₅P": {"r2SCAN": -0.04, "HSE06": -0.11}}, "band_offset_shift_eV": {"r2SCAN": null, "HSE06": null}, "lowest_site_at_the_interface": {"relaxed_in": "r2SCAN", "place": "the first atomic layer of In₀.₅Ga₀.₅P", "sort": "in place of Ga", "height_over_the_boundary_A": 0.8, "neighbours": "2 P at 2.40 Å and 2 As at 2.49 Å", "replaces_atom": 87, "moment_muB": {"r2SCAN": 4.1}}, "partition_energy_eV": {"inside In₀.₅Ga₀.₅P less inside GaAs": {"r2SCAN": -0.16, "HSE06": -0.1}}, "band_offsets_eV": {"r2SCAN": {"clean": {"valence": -0.23, "conduction": 0.2}}, "HSE06": {"clean": {"valence": -0.27, "conduction": 0.16}}}, "sites": [{"relaxed_in": "r2SCAN", "place": "the interior of GaAs", "sort": "in place of Ga", "height_over_the_boundary_A": -16.3, "neighbours": "4 As at 2.47 to 2.48 Å", "replaces_atom": 37, "moment_muB": {"r2SCAN": 4.0}, "counts_as_the_interface": false, "energy_eV": {"r2SCAN": 0.2, "HSE06": 0.2}}, {"relaxed_in": "r2SCAN", "place": "the eighth atomic layer of GaAs", "sort": "in place of Ga", "height_over_the_boundary_A": -10.7, "neighbours": "4 As at 2.47 to 2.48 Å", "replaces_atom": 53, "moment_muB": {"r2SCAN": 4.0}, "counts_as_the_interface": false, "energy_eV": {"r2SCAN": 0.2}}, {"relaxed_in": "r2SCAN", "place": "the fourth atomic layer of GaAs", "sort": "in place of Ga", "height_over_the_boundary_A": -5.0, "neighbours": "4 As at 2.48 Å", "replaces_atom": 71, "moment_muB": {"r2SCAN": 4.0}, "counts_as_the_interface": true, "energy_eV": {"r2SCAN": 0.19}, "band_offset_shift_eV": {"r2SCAN": null}}, {"relaxed_in": "r2SCAN", "place": "the second atomic layer of GaAs", "sort": "in place of Ga", "height_over_the_boundary_A": -2.2, "neighbours": "4 As at 2.46 to 2.47 Å", "replaces_atom": 77, "moment_muB": {"r2SCAN": 4.0}, "counts_as_the_interface": true, "energy_eV": {"r2SCAN": 0.2}, "band_offset_shift_eV": {"r2SCAN": null}}, {"relaxed_in": "r2SCAN", "place": "the second atomic layer of GaAs", "sort": "in place of Ga", "height_over_the_boundary_A": -2.1, "neighbours": "4 As at 2.47 to 2.48 Å", "replaces_atom": 79, "moment_muB": {"r2SCAN": 4.0}, "counts_as_the_interface": true, "energy_eV": {"r2SCAN": 0.15}, "band_offset_shift_eV": {"r2SCAN": null}}, {"relaxed_in": "r2SCAN", "place": "the first atomic layer of In₀.₅Ga₀.₅P", "sort": "in place of In", "height_over_the_boundary_A": 0.8, "neighbours": "2 P at 2.39 Å and 2 As at 2.50 Å", "replaces_atom": 85, "moment_muB": {"r2SCAN": 4.0}, "counts_as_the_interface": true, "energy_eV": {"r2SCAN": 0.17}, "band_offset_shift_eV": {"r2SCAN": null}}, {"relaxed_in": "r2SCAN", "place": "the first atomic layer of In₀.₅Ga₀.₅P", "sort": "in place of Ga", "height_over_the_boundary_A": 0.8, "neighbours": "2 P at 2.40 Å and 2 As at 2.49 Å", "replaces_atom": 87, "moment_muB": {"r2SCAN": 4.1}, "counts_as_the_interface": true, "energy_eV": {"r2SCAN": 0.0, "HSE06": 0.0}, "band_offset_shift_eV": {"r2SCAN": null, "HSE06": null}}, {"relaxed_in": "r2SCAN", "place": "the interior of In₀.₅Ga₀.₅P", "sort": "in place of In", "height_over_the_boundary_A": 12.1, "neighbours": "4 P at 2.40 Å", "replaces_atom": 117, "moment_muB": {"r2SCAN": 4.1}, "counts_as_the_interface": false, "energy_eV": {"r2SCAN": 0.17}}, {"relaxed_in": "r2SCAN", "place": "the interior of In₀.₅Ga₀.₅P", "sort": "in place of Ga", "height_over_the_boundary_A": 12.1, "neighbours": "4 P at 2.41 Å", "replaces_atom": 119, "moment_muB": {"r2SCAN": 4.1}, "counts_as_the_interface": false, "energy_eV": {"r2SCAN": 0.04, "HSE06": 0.11}}], "change_in_an_electrons_potential_energy": {"about": "In r²SCAN, with the dopant on that lowest site: the median over the other atoms in slices of 4 Å, against the deep atoms of GaAs.", "height_over_the_boundary_A": [-29, -26, -22, -18, -13, -10, -6, -2, 2, 6, 10, 14, 18, 22, 26], "eV": [0.02, 0.01, 0.0, -0.01, 0.0, 0.01, 0.04, 0.13, 0.19, 0.16, 0.13, 0.1, 0.07, 0.05, 0.03]}, "why_null": ["For r²SCAN's shift, HSE06's shift and a shift in sites: the doped cell has a partly filled band or bent bands, so that the shift depends on where it's read."], "structures": {"about": "Cartesian positions in Å, both relaxed in r²SCAN. The doped one has the lowest site at the interface, and began from PET-MAD's relaxed structure. Atoms count from 1.", "cell": [[8.0147, 0.0, 0.0], [0.0, 8.0147, 0.0], [0.0, 0.0, 56.9266]], "boundary_z": 29.83, "clean": ["As 4.111 2.027 0.758", "As 0.104 6.034 0.758", "As 3.902 5.989 0.758", "As -0.105 1.981 0.758", "Ga 0.000 0.000 2.186", "Ga 4.007 4.008 2.186", "Ga 4.007 0.001 2.144", "Ga -0.001 4.008 2.144", "As 2.012 0.024 3.584", "As 6.020 4.031 3.584", "As 6.001 -0.023 3.584", "As 1.994 3.984 3.584", "Ga 2.003 2.004 5.021", "Ga 6.010 6.011 5.021", "Ga 2.003 6.011 4.979", "Ga 6.011 2.004 4.979", "As 4.016 2.007 6.417", "As 0.009 6.014 6.417", "As 3.998 6.009 6.417", "As -0.009 2.001 6.417", "Ga 0.000 0.000 7.835", "Ga 4.007 4.008 7.836", "Ga 4.007 0.000 7.831", "Ga -0.001 4.008 7.831", "As 2.004 0.003 9.249", "As 6.011 4.010 9.250", "As 6.010 -0.002 9.250", "As 2.002 4.005 9.250", "Ga 2.003 2.004 10.668", "Ga 6.010 6.011 10.668", "Ga 2.003 6.011 10.664", "Ga 6.011 2.004 10.664", "As 4.008 2.004 12.082", "As 0.001 6.011 12.082", "As 4.006 6.011 12.082", "As -0.001 2.004 12.082", "Ga 0.000 0.000 13.499", "Ga 4.007 4.007 13.499", "Ga 4.007 0.000 13.499", "Ga 0.000 4.007 13.499", "As 2.003 0.000 14.915", "As 6.010 4.007 14.915", "As 6.011 0.000 14.915", "As 2.004 4.007 14.915", "Ga 2.004 2.003 16.332", "Ga 6.011 6.011 16.332", "Ga 2.003 6.011 16.332", "Ga 6.011 2.004 16.332", "As 4.007 2.002 17.748", "As 0.000 6.009 17.748", "As 4.007 6.012 17.748", "As 0.000 2.004 17.748", "Ga 0.000 -0.001 19.162", "Ga 4.007 4.007 19.162", "Ga 4.007 0.000 19.167", "Ga 0.000 4.007 19.167", "As 2.001 -0.002 20.581", "As 6.008 4.006 20.581", "As 6.013 0.000 20.581", "As 2.006 4.008 20.581", "Ga 2.003 2.003 21.995", "Ga 6.011 6.011 21.995", "Ga 2.003 6.010 21.999", "Ga 6.010 2.003 22.000", "As 4.004 1.994 23.413", "As -0.003 6.001 23.413", "As 4.009 6.020 23.413", "As 0.002 2.012 23.414", "Ga -0.001 -0.001 24.809", "Ga 4.007 4.007 24.809", "Ga 4.006 0.000 24.851", "Ga -0.001 4.007 24.851", "As 1.979 -0.009 26.246", "As 5.987 3.998 26.246", "As 6.033 0.009 26.246", "As 2.026 4.016 26.246", "Ga 2.003 2.004 27.644", "Ga 6.010 6.011 27.644", "Ga 2.002 6.011 27.686", "Ga 6.010 2.003 27.686", "As 3.983 1.899 29.072", "As -0.024 5.906 29.072", "As 4.029 6.116 29.072", "As 0.022 2.108 29.071", "In -0.001 0.000 30.570", "In 4.006 4.007 30.571", "Ga 4.006 0.000 30.624", "Ga -0.001 4.007 30.624", "P 2.076 -0.110 32.015", "P 6.084 3.898 32.015", "P 5.936 0.110 32.015", "P 1.929 4.117 32.015", "In 2.003 2.004 33.413", "In 6.010 6.012 33.413", "Ga 2.002 6.011 33.458", "Ga 6.010 2.004 33.458", "P 4.082 1.916 34.856", "P 0.075 5.923 34.856", "P 3.931 6.100 34.856", "P -0.077 2.092 34.856", "In -0.001 0.000 36.274", "In 4.006 4.008 36.274", "Ga 4.006 0.000 36.279", "Ga -0.001 4.008 36.279", "P 2.088 -0.088 37.697", "P 6.095 3.919 37.697", "P 5.925 0.089 37.697", "P 1.918 4.096 37.697", "In 2.003 2.004 39.115", "In 6.010 6.011 39.115", "Ga 2.003 6.011 39.119", "Ga 6.010 2.004 39.119", "P 4.091 1.918 40.537", "P 0.084 5.926 40.537", "P 3.922 6.097 40.537", "P -0.086 2.090 40.537", "In -0.001 0.001 41.958", "In 4.007 4.008 41.958", "Ga 4.007 0.000 41.958", "Ga 0.000 4.008 41.958", "P 2.089 -0.085 43.378", "P 6.097 3.922 43.378", "P 5.924 0.086 43.378", "P 1.917 4.094 43.378", "In 2.003 2.004 44.798", "In 6.010 6.011 44.799", "Ga 2.003 6.012 44.799", "Ga 6.010 2.004 44.798", "P 4.093 1.919 46.219", "P 0.085 5.927 46.219", "P 3.921 6.096 46.219", "P -0.087 2.089 46.219", "In 0.000 0.001 47.642", "In 4.007 4.008 47.642", "Ga 4.007 0.000 47.637", "Ga 0.000 4.008 47.637", "P 2.092 -0.084 49.060", "P 6.099 3.923 49.060", "P 5.922 0.085 49.060", "P 1.915 4.093 49.060", "In 2.003 2.004 50.482", "In 6.010 6.011 50.482", "Ga 2.003 6.012 50.477", "Ga 6.010 2.004 50.477", "P 4.095 1.928 51.900", "P 0.088 5.936 51.900", "P 3.918 6.087 51.900", "P -0.089 2.080 51.900", "In -0.001 0.000 53.343", "In 4.007 4.008 53.343", "Ga 4.007 0.000 53.299", "Ga 0.000 4.008 53.299", "P 2.113 -0.073 54.741", "P 6.120 3.934 54.742", "P 5.901 0.074 54.741", "P 1.894 4.081 54.742", "In 2.003 2.004 56.186", "In 6.010 6.012 56.186", "Ga 2.003 6.011 56.133", "Ga 6.010 2.004 56.133"], "doped": ["As 4.130 2.024 0.766", "As 0.122 6.031 0.766", "As 3.919 5.985 0.766", "As -0.088 1.978 0.766", "Ga 0.017 -0.003 2.192", "Ga 4.024 4.004 2.192", "Ga 4.024 -0.003 2.149", "Ga 0.017 4.004 2.149", "As 2.030 0.021 3.589", "As 6.038 4.028 3.589", "As 6.019 -0.026 3.589", "As 2.011 3.981 3.589", "Ga 2.021 2.001 5.025", "Ga 6.028 6.008 5.025", "Ga 2.021 6.008 4.982", "Ga 6.028 2.001 4.982", "As 4.034 2.004 6.420", "As 0.027 6.011 6.420", "As 4.015 6.005 6.420", "As 0.008 1.998 6.420", "Ga 0.017 -0.003 7.837", "Ga 4.025 4.004 7.837", "Ga 4.025 -0.003 7.832", "Ga 0.017 4.004 7.832", "As 2.022 0.000 9.250", "As 6.029 4.007 9.251", "As 6.027 -0.006 9.250", "As 2.020 4.002 9.251", "Ga 2.021 2.001 10.668", "Ga 6.028 6.008 10.668", "Ga 2.021 6.008 10.663", "Ga 6.028 2.001 10.663", "As 4.026 2.001 12.081", "As 0.018 6.008 12.081", "As 4.023 6.008 12.081", "As 0.016 2.000 12.081", "Ga 0.017 -0.003 13.496", "Ga 4.025 4.004 13.496", "Ga 4.025 -0.003 13.497", "Ga 0.017 4.004 13.496", "As 2.020 -0.003 14.912", "As 6.028 4.005 14.912", "As 6.029 -0.003 14.912", "As 2.021 4.004 14.912", "Ga 2.020 2.001 16.328", "Ga 6.029 6.008 16.328", "Ga 2.020 6.008 16.327", "Ga 6.029 2.001 16.327", "As 4.025 2.000 17.742", "As 0.017 6.007 17.744", "As 4.024 6.008 17.742", "As 0.017 2.002 17.744", "Ga 0.017 -0.003 19.157", "Ga 4.025 4.004 19.156", "Ga 4.025 -0.003 19.158", "Ga 0.017 4.004 19.163", "As 2.020 -0.003 20.572", "As 6.025 4.003 20.575", "As 6.029 -0.003 20.572", "As 2.025 4.005 20.575", "Ga 2.022 2.000 21.988", "Ga 6.027 6.009 21.988", "Ga 2.026 6.010 21.991", "Ga 6.024 1.998 21.991", "As 4.021 1.990 23.409", "As 0.018 6.004 23.397", "As 4.028 6.018 23.409", "As 0.017 2.005 23.398", "Ga 0.017 -0.003 24.802", "Ga 4.025 4.004 24.806", "Ga 4.025 -0.003 24.853", "Ga 0.017 4.005 24.822", "As 1.994 -0.015 26.242", "As 6.019 4.004 26.224", "As 6.056 0.009 26.242", "As 2.031 4.005 26.224", "Ga 2.031 2.003 27.641", "Ga 6.018 6.006 27.642", "Ga 1.995 5.990 27.671", "Ga 6.056 2.019 27.670", "As 4.033 1.874 29.035", "As -0.020 5.913 29.085", "As 4.017 6.132 29.038", "As 0.055 2.094 29.085", "In 0.018 -0.004 30.623", "In 4.025 4.002 30.588", "Mn 4.025 -0.002 30.667", "Ga 0.017 4.004 30.634", "P 2.087 -0.157 32.073", "P 6.105 3.910 32.035", "P 5.963 0.149 32.073", "P 1.945 4.097 32.035", "In 2.023 1.974 33.438", "In 6.028 6.033 33.437", "Ga 1.992 5.988 33.508", "Ga 6.059 2.019 33.509", "P 4.107 1.915 34.883", "P 0.075 5.901 34.909", "P 3.943 6.092 34.883", "P -0.039 2.106 34.910", "In 0.018 -0.004 36.300", "In 4.025 4.003 36.303", "Ga 4.025 -0.004 36.302", "Ga 0.018 4.004 36.338", "P 2.107 -0.091 37.724", "P 6.106 3.911 37.738", "P 5.943 0.084 37.724", "P 1.944 4.096 37.738", "In 2.022 1.998 39.143", "In 6.028 6.009 39.143", "Ga 2.025 6.012 39.151", "Ga 6.026 1.995 39.151", "P 4.108 1.911 40.569", "P 0.103 5.922 40.565", "P 3.942 6.096 40.569", "P -0.067 2.085 40.565", "In 0.018 -0.004 41.984", "In 4.025 4.003 41.982", "Ga 4.025 -0.004 41.988", "Ga 0.018 4.004 41.982", "P 2.106 -0.090 43.405", "P 6.115 3.917 43.402", "P 5.944 0.083 43.405", "P 1.935 4.090 43.402", "In 2.021 2.001 44.821", "In 6.029 6.007 44.821", "Ga 2.021 6.007 44.821", "Ga 6.029 2.001 44.821", "P 4.111 1.916 46.240", "P 0.103 5.922 46.241", "P 3.939 6.092 46.240", "P -0.068 2.086 46.241", "In 0.017 -0.004 47.660", "In 4.025 4.004 47.661", "Ga 4.025 -0.004 47.655", "Ga 0.017 4.004 47.657", "P 2.109 -0.088 49.077", "P 6.117 3.919 49.078", "P 5.940 0.081 49.077", "P 1.933 4.089 49.078", "In 2.021 2.000 50.497", "In 6.028 6.008 50.497", "Ga 2.021 6.008 50.492", "Ga 6.028 2.000 50.492", "P 4.113 1.925 51.914", "P 0.105 5.932 51.914", "P 3.936 6.083 51.914", "P -0.071 2.076 51.914", "In 0.017 -0.003 53.355", "In 4.024 4.004 53.355", "Ga 4.024 -0.003 53.310", "Ga 0.017 4.004 53.309", "P 2.131 -0.077 54.752", "P 6.138 3.931 54.752", "P 5.918 0.070 54.752", "P 1.911 4.078 54.752", "In 2.021 2.001 56.194", "In 6.028 6.008 56.194", "Ga 2.021 6.008 56.140", "Ga 6.028 2.001 56.140"]}, "run_times": ["r²SCAN relaxation in our DFT code (160 atoms): 186 s on 16 vCPUs (AMD EPYC).", "search of the dopant's sites with the learned potential PET-MAD (160 atoms): 219 s on 16 vCPUs (AMD EPYC).", "r²SCAN relaxation in our DFT code, 22 runs (160 atoms): 368 to 640 s each on 32 vCPUs (AMD EPYC).", "r²SCAN single point in our DFT code, 10 runs (2 to 160 atoms): 6 to 229 s each on 16 vCPUs (AMD EPYC).", "r²SCAN single point in our DFT code, 9 runs (160 atoms): 427 to 774 s each on 60 vCPUs (AMD EPYC, Intel Xeon).", "r²SCAN single point in our DFT code (160 atoms): 424 s on 32 vCPUs (AMD EPYC).", "HSE06 single point in our DFT code, 2 runs (160 atoms): 162 s each on 32 vCPUs (AMD EPYC).", "HSE06 single point in our DFT code, 6 runs (160 atoms): 281 to 435 s each on 60 vCPUs (Intel Xeon).", "r²SCAN band edges of a bulk crystal in our DFT code, 4 runs (2 to 8 atoms): 2 to 15 s each on 16 vCPUs (AMD EPYC).", "HSE06 band edges of a bulk crystal in our DFT code, 2 runs (2 to 8 atoms): 8 to 30 s each on 16 vCPUs (AMD EPYC)."]}